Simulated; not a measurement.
{"formula": "Y2AgZnAs2O2", "space_group": "P-4m2", "property": "lattice thermal conductivity", "of": {"temperature_K": 300}, "method": {"name": "the phonons' Boltzmann equation with three-phonon, four-phonon and isotope scattering but none by electrons, and wave-like tunnelling between branches, on forces from r²SCAN", "program": "The DFT code, phono3py 4.13 and FourPhonon 1.3, with our own scripts for the force constants", "known_error": "In our test on six metals, against the lattice's part in published calculations that have the electrons' scattering, three came within 15% and three were about 2 to 4 times too high, and four carbides and nitrides that we checked for their high values were 4 to 9 times too high."}, "notes": ["The crystal is taken as perfectly ordered, and any mixing of its elements on one kind of site, as in a solid solution, would usually lower the conductivity, and greatly if their masses differ widely.", "The conductivity is a mean over directions, for the perfect lattice as it is at 0 K, whether or not that survives to this temperature.", "The force constants were fitted to the forces in 140 randomly displaced supercells, without the long-range forces of Born charges, which need a gap.", "In r²SCAN the crystal has no gap, or one of under 0.1 eV. Heat that electrons carry, which is most of a good metal's, is left out, and so is their scattering of phonons. In our test, InAs, InSb and black phosphorus, whose calculated gaps are under 0.1 eV, came within 13% of their measured conductivities. Cu, TiC and θ-TaN came within 15% of the lattice's part in published calculations that have that scattering, but W was 4 times as high. Al was about 2 to 3.5 times as high as published even without it. TiN, HfN, TaC and NbC, which were checked for their high values, were 4 to 9 times as high as published lattice parts.", "The strongest bonds set the cubic forces' share, which says little of a loosely held atom.", "The carriers' medians are weighted by the heat that each mode carries, and that of the free path needn't be the product of the other two. These medians follow whichever modes still carry the heat, so more scattering can raise them.", "The carriers' speed along a direction is only its part that way, and the figures that name no direction are of the mean.", "Branches are counted from the lowest at each wavevector.", "The phonons' mesh has 1,125 wavevectors, and a listed mode's share of the heat is that of all its equivalent wavevectors together. The modes nearest Γ also stand for the longer waves that the mesh misses, so their shares, and those of the lowest frequencies, depend on the mesh.", "Tunnelling between branches is in the conductivity, and is left out of the shares of the heat and of the medians.", "The heat capacity and the diffusivity too are the vibrations' alone.", "The supercells' electrons are smeared by 0.2 eV, which weakens any anomaly that comes from the Fermi surface.", "Wavevectors q are in the reciprocal axes of the conventional cell."], "caution": "Some of these results are doubtful; see the notes after them.", "values": {"conductivity_W_per_m_K": 2.1, "conductivity_by_axis_W_per_m_K": {"a": 2.8, "b": 2.8, "c": 0.66}, "isotopically_pure_conductivity_W_per_m_K": 2.1, "conductivity_in_100_nm_grains_W_per_m_K": 1.8, "conductivity_by_axis_within_one_100_nm_grain_W_per_m_K": {"a": 2.5, "b": 2.5, "c": 0.43}, "frequency_below_which_heat_is_carried_in_100_nm_grains_cm-1": {"50%": 150, "90%": 463}, "percent_of_heat_by_the_lowest_three_branches_in_100_nm_grains": 26, "lattice_thermal_diffusivity_mm2_per_s": 1.0, "isochoric_heat_capacity_MJ_per_m3_K": 2.1, "heat_carriers": {"median_free_path_nm": 3.2, "median_speed_km_per_s": 2.3, "median_lifetime_ps": 1.3, "percent_of_heat_capacity_that_carries_half_the_heat": 6.7}, "heat_carriers_along_the_best_direction": {"median_speed_km_per_s": 2.0, "median_lifetime_ps": 1.1, "percent_of_heat_capacity_that_carries_half_the_heat": 4.9}, "heat_carriers_along_the_worst_direction": {"median_speed_km_per_s": 1.9, "median_lifetime_ps": 30, "percent_of_heat_capacity_that_carries_half_the_heat": 0.06}, "frequency_below_which_heat_is_carried_cm-1": {"50%": 116, "90%": 451}, "percent_of_heat_by_frequency_cm-1": {"0 to 50": 32, "50 to 100": 11, "100 to 150": 12, "150 to 200": 3, "200 to 250": 5, "250 to 300": 0, "300 to 350": 1, "350 to 400": 12, "400 to 450": 14, "450 to 500": 6, "over 500": 4}, "percent_of_heat_by_branch": {"1": 12, "2": 12, "3": 11, "4": 2, "5": 5, "6": 5, "7 to 24": 54}, "modes_that_carry_the_most_heat": [{"branch": 3, "at": "q = (1/15, 0, 0)", "equivalent_wavevectors": 4, "frequency_cm-1": 27, "speed_km_per_s": 4.3, "lifetime_ps": 23, "percent_of_heat": 3.7}, {"branch": 3, "at": "q = (0, 0, 1/5)", "equivalent_wavevectors": 2, "frequency_cm-1": 28, "speed_km_per_s": 3.6, "lifetime_ps": 36, "percent_of_heat": 2.8}, {"branch": 2, "at": "q = (1/15, 0, 0)", "equivalent_wavevectors": 4, "frequency_cm-1": 16, "speed_km_per_s": 2.7, "lifetime_ps": 39, "percent_of_heat": 2.4}, {"branch": 1, "at": "q = (1/15, 0, 1/5)", "equivalent_wavevectors": 8, "frequency_cm-1": 19, "speed_km_per_s": 1.8, "lifetime_ps": 36, "percent_of_heat": 2.2}, {"branch": 1, "at": "q = (1/15, 0, 0)", "equivalent_wavevectors": 4, "frequency_cm-1": 11, "speed_km_per_s": 2.0, "lifetime_ps": 54, "percent_of_heat": 1.9}, {"branch": 3, "at": "q = (1/15, 0, 1/5)", "equivalent_wavevectors": 8, "frequency_cm-1": 37, "speed_km_per_s": 3.5, "lifetime_ps": 6.8, "percent_of_heat": 1.5}, {"branch": 2, "at": "q = (1/15, 0, 1/5)", "equivalent_wavevectors": 8, "frequency_cm-1": 22, "speed_km_per_s": 2.3, "lifetime_ps": 15, "percent_of_heat": 1.5}, {"branch": 2, "at": "q = (1/15, 1/15, 0)", "equivalent_wavevectors": 4, "frequency_cm-1": 19, "speed_km_per_s": 2.2, "lifetime_ps": 38, "percent_of_heat": 1.4}], "heat_capacity_weighted_anharmonic_linewidth_percent_of_frequency": 5.7, "cubic_forces_at_classical_thermal_displacements_percent_of_harmonic": 18, "four_phonon_percent_of_heat_carrying_phonons_scattering": 9, "tunnelling_percent_of_conductivity": 8}, "structure": {"cell": {"a": 3.917, "c": 9.227}, "sites": [["Y", "2g", 0, 0.5, 0.3817], ["Ag", "1a", 0, 0, 0], ["Zn", "1b", 0.5, 0.5, 0], ["As", "2g", 0, 0.5, 0.8115], ["O", "1c", 0.5, 0.5, 0.5], ["O", "1d", 0, 0, 0.5]], "relaxed_in": "r²SCAN", "starting_structure": "a calculated one from the Open Quantum Materials Database"}, "ground_state": {"method": "r²SCAN", "program": "dft", "energy_above_hull_meV_per_atom": 76, "magnetic_order": "none"}, "notes_on_the_results": {"notes": ["The conductivity would be 10% higher without four-phonon scattering, and 3% lower in the relaxation-time approximation.", "Our own correction for the longest sound waves, which phono3py's mesh samples poorly, gives 7% of the conductivity.", "The grains' walls are taken to scatter every phonon. The conductivity in grains includes 0.16 W/(m K) of tunnelling, which was calculated again with the walls' scattering added to the modes' widths. The values by axis within one grain include tunnelling.", "Tunnelling isn't calculated again for the mean values without four-phonon scattering and with one isotope of each element, but is held at 0.16 W/(m K).", "By the fitted force constants, the lowest optical mode at Γ is 50 cm⁻¹, moving the atoms mostly perpendicular to c, with 47% of its kinetic energy on Y and 29% on Ag; and the lowest mode of the waves that double the cell, at Z, is 32 cm⁻¹, moving the atoms mostly perpendicular to c, with 38% of its kinetic energy on Ag, 23% on Y, 21% on As and 14% on Zn. Under 40 cm⁻¹ the fit can be off by tens of cm⁻¹, and can hide a weak instability. A mode can be low because its atoms are heavy, so these shares needn't show which atom is held most loosely.", "At 300 K its phonons are strongly damped. Heat then also shifts their frequencies, which is left out, and can change the value by a third or more.", "A separate calculation of its harmonic spectrum, by frozen waves, found no imaginary mode at its own wavevectors."]}, "run_times": {"this_property": ["Drawing of randomly displaced supercells: 2 s on 4 vCPUs (AMD EPYC).", "r²SCAN single point, 144 runs: from 14 s (24 atoms, 45 k-points) to 86 s (40 atoms, 42 k-points) on 16 vCPUs (Intel Xeon), summing to 75 min.", "phono3py and FourPhonon, phonon Boltzmann transport with three-phonon scattering and randomly sampled four-phonon processes, after a fit of force constants to given forces (8 atoms, 1,125 three-phonon q-points): 2.6 min on 16 vCPUs (Intel Xeon).", "Together these used 21 vCPU-hours."]}}